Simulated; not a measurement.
{"formula": "NiIr2Se5", "space_group": "Cmcm", "property": "magnetic ground state among collinear orders", "method": {"name": "r²SCAN+rVV10", "program": "dft", "known_error": "On metals of V to Ni other than oxides and halides in our tests, it told rightly whether a magnet has a net moment or is an antiferromagnet in 82 of 96, made strong magnets' net moments 14% too large on average, and gave moments to 13 of 22 that have no magnetic order. Its competing phases and elements may have used any of our builds. Put on one zero, their energies agreed within 0.13 meV per atom in nine of ten, but about one magnetic run in fifty ended in another state."}, "notes": ["The moments are spins alone, and a site's is that within a sphere whose radius is about 0.4 of its atom's shortest bond.", "A label such as Se1 counts that element's sites, in the structure's order.", "The values with spin–orbit coupling rest on a further run, with no atom moved and the spins started along c. All the others leave it out.", "Plain r²SCAN's moments in the antiferromagnetic metals that we tested were about right where the measured ones are large, but 1 to 2 μB too high where those are about 2 μB or less. Plain r²SCAN also gives moments, small or large, to many metals that have no magnetic order.", "Without a U, r²SCAN+rVV10 can turn an insulating sulfide or selenide with moments into a metal, as r²SCAN did GaV₄S₈ in our tests, though most such metals had no gap in HSE06 either."], "caution": "Some of these results are doubtful; see the notes after them.", "values": {"magnetic_order": "antiferromagnetic", "kind_of_order_is_decided_in_this_method": true, "net_moment_μB_per_formula_unit": 0.0, "site_moments_μB": {"Ni": [0.62, -0.62], "Ir": [0.12, -0.12], "Se1": [0.05, -0.05]}, "with_spin_orbit": {"sizes_of_spin_moments_μB": {"Ni": 0.58}}, "without_it_on_the_same_k_points": {"sizes_of_spin_moments_μB": {"Ni": 0.6}}, "list_of_orders": [{"order": "spins opposed in none of the Ni–Ni pairs at 3.60 Å, all at 6.39 Å and half at 7.88 Å", "energy_meV_per_magnetic_atom": -5.3}, {"order": "the ground state's order (spins opposed in none of the Ni–Ni pairs at 3.60 Å, none at 6.39 Å and all at 7.88 Å)", "energy_meV_per_magnetic_atom": -5.2}, {"order": "spins opposed in none of the Ni–Ni pairs at 3.60 Å, all at 6.39 Å and none at 7.88 Å", "energy_meV_per_magnetic_atom": -4.8}, {"order": "spins opposed in none of the Ni–Ni pairs at 3.60 Å, all at 6.39 Å and all at 7.88 Å", "energy_meV_per_magnetic_atom": -4.8}, {"order": "parallel spins", "energy_meV_per_magnetic_atom": 0}, {"order": "spins opposed in all of the Ni–Ni pairs at 3.60 Å, half at 6.39 Å and half at 7.88 Å", "energy_meV_per_magnetic_atom": 5.4}]}, "structure": {"cell": {"a": 3.601, "b": 12.258, "c": 15.158}, "sites": [["Ni", "4c", 0, 0.2024, 0.25], ["Ir", "8f", 0, 0.2814, 0.6057], ["Se", "4c", 0, 0.8278, 0.25], ["Se", "8f", 0, 0.0834, 0.1384], ["Se", "8f", 0, 0.3428, 0.0514]], "relaxed_in": "r²SCAN+rVV10", "starting_structure": "a calculated one from the Open Quantum Materials Database"}, "ground_state": {"method": "r²SCAN+rVV10", "program": "dft", "energy_above_hull_meV_per_atom": 120}, "notes_on_the_results": {"notes": ["By their coarse meshes of k-points, the list's energies can be several meV off.", "Spins are parallel out to 7.20 Å, and opposed in all of the Ni–Ni pairs at 7.88 Å and in none at 8.17 Å. The spins form alternating (001) layers, 7.6 Å apart.", "This is the lowest state found from ten collinear starts. The list's distances and energies, per Ni, are from rougher runs with fewer k-points, on the structure relaxed from parallel spins. With the two compared states relaxed and with the full k-points, this state lies 4.8 meV per Ni below parallel spins. The order that is lowest in the list has no final run to set against this one, so the pattern of the opposed spins is in doubt. The list leaves out further states, from −2.4 up.", "Spin–orbit coupling takes the ground state's density of states at the Fermi level from 0.48 to 0.60 per eV per atom."]}}